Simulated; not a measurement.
{"formula": "FeF3", "space_group": "Pm-3m", "property": "dielectric response", "method": {"name": "r²SCAN+U (U = 2.5 eV on Fe) finite displacements for the vibrations and the Born charges, by forces and Berry phases, and HSE06 perturbation theory for the electronic permittivity, at 0 K, in its magnetic order", "program": "dft", "known_error": "In our tests of this method on magnetic insulators in which HSE06 gave a value, most of them with a U, the electronic permittivity was typically 5% from the measured one (12 crystals, whose mean errors reached 10%), and the static one typically 7% (15, many measured at room temperature, whose mean errors reached 21%)."}, "notes": ["Perturbation theory here doesn't take r²SCAN with spin, so the electronic permittivity is HSE06's, on the same structure.", "The indices and the reflectance, at normal incidence, hold well below the gap and above the vibrations, and the polarisability is by Clausius and Mossotti's relation.", "Tensors have x along a and y in the plane of a and b, and a Born tensor is that of the atom at its site's listed position, with a row for each direction of the field.", "The listed frequencies are harmonic, at Γ and transverse, with each degenerate set given once. Stability away from Γ wasn't calculated.", "The remaining notes are on the crystal's structure and ground state.", "In our tests on five chlorides and bromides, the gap in r²SCAN with a U was up to 1.5 eV too narrow. We have tested no fluoride, whose gap may be several eV too narrow.", "r²SCAN+U can choose the wrong magnetic order, or give one to a crystal that really has none."], "values": {"static_permittivity": 7.96, "electronic_permittivity": 2.45, "ionic_permittivity": 5.51, "refractive_index": 1.57, "principal_refractive_indices": [1.566, 1.566, 1.566], "birefringence": 0.0, "reflectance_below_the_gap": 0.049, "electronic_polarisability_Å3_per_formula_unit": 4.46, "static_permittivity_tensor": [[7.96, 0, 0], [0, 7.96, 0], [0, 0, 7.96]], "electronic_permittivity_tensor": [[2.45, 0, 0], [0, 2.45, 0], [0, 0, 2.45]], "born_charges_e": [{"site": "Fe", "mean": 3.88}, {"site": "F", "mean": -1.29, "tensor": [[-2.6, 0, 0], [0, -0.64, 0], [0, 0, -0.64]]}], "infrared_active_frequencies_cm-1": [205, 521], "permittivity_that_each_adds": [4.01, 1.5], "other_optical_frequencies_cm-1": [155], "highest_polar_longitudinal_frequency_cm-1": 685}, "measured": ["Measured on FeF3 (rhombohedral, R-3c): refractive index 1.54 (single crystal, at 525 nm)."], "structure": {"cell": {"a": 3.855}, "sites": [["Fe", "1a", 0, 0, 0], ["F", "3d", 0.5, 0, 0]], "relaxed_in": "r²SCAN+U (U = 2.5 eV on Fe)", "starting_structure": "a calculated one from the Materials Project"}, "ground_state": {"method": "r²SCAN+U", "program": "dft", "energy_above_hull_meV_per_atom": 9, "magnetic_order": "antiferromagnetic"}, "notes_on_the_results": {"notes": ["Of the 5.51 that the ions add to the mean permittivity, 4.01 comes from the vibration at 205 cm⁻¹ (kinetic energy 63% F and 37% Fe) and 1.50 from that at 521 cm⁻¹ (87% F and 13% Fe). The polar vibrations' mean frequency, weighted by what each adds and taken over inverse squares, is 234 cm⁻¹.", "The lowest optical vibration's kinetic energy is 100% F, and the highest one's 87% F and 13% Fe.", "The structure's symmetry forbids piezoelectricity.", "For comparison, the crystal was relaxed again and calculated wholly in PBEsol, with a U of 3.5 eV on Fe. Its volume there is 0.3% larger. Its gap on the k-mesh is then 3.48 eV. That gives a mean electronic permittivity of 3.01 and a static one of 9.77, with the lowest vibration at 146 cm⁻¹. That relaxation, and any run in PBEsol with phonons or Berry phases, count in this record's times, but not in its values.", "The remaining notes are on the crystal's structure and ground state.", "The crystal's relaxation began in space group P321 with 12 atoms in the primitive cell, and ended within 0.03 Å of the higher symmetry of space group Pm-3m.", "The crystal lies 9 meV per atom above another structure of this formula, a measured one (COD 1000476) in space group R-3c."]}, "run_times": {"this_property": ["r²SCAN+U finite-difference Γ-point phonons with their ground state (8 atoms, 5×5×5 k-mesh, spin-polarised): 21 s on 16 vCPUs (Intel Xeon).", "r²SCAN+U single point with Berry-phase polarisation, 4 runs (8 atoms, 5×5×5 k-mesh, spin-polarised): 9 to 26 s each on 4 vCPUs (Intel Xeon), summing to 66 s.", "HSE06 single point (8 atoms, 3×3×3 k-mesh, spin-polarised): 8 s on 16 vCPUs (Intel Xeon).", "HSE06 DFPT permittivity and Born charges with their ground state (8 atoms, 3×3×3 k-mesh, further k-points of its own for the field's response, spin-polarised): 92 s on 16 vCPUs (Intel Xeon).", "PBEsol+U single point, 2 runs (spin-polarised): 6 s (8 atoms, 7×7×7 k-mesh) and 14 s (24 atoms, 36 k-points) on 4 vCPUs (AMD EPYC).", "PBEsol+U relaxation, 2 runs (24 atoms, spin-polarised): 13 s (36 k-points, 6 steps) and 17 s (144 k-points, 2 steps) on 16 vCPUs (AMD EPYC).", "PBEsol+U single point with band energies, 2 runs (8 atoms, 7×7×7 k-mesh, spin-polarised): 7 s (bands at 22 k-points) and 9 s (bands at 33 k-points) on 4 vCPUs (AMD EPYC).", "PBEsol+U DFPT Γ-point phonons, permittivity and Born charges with their ground state (8 atoms, 5×5×5 k-mesh, further k-points of its own for the field's response, spin-polarised): 1.7 min on 4 vCPUs (Intel Xeon).", "Together these used 54 vCPU-minutes."]}}